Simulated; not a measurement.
{"formula": "SrHfO3", "space_group": "Pnma", "property": "thermal expansion", "method": {"name": "the quasi-harmonic approximation to first order (Grüneisen's relation), by finite displacements in r²SCAN", "program": "The DFT code for the forces and stresses, with our own scripts for the phonons and their sums", "known_error": "In our test of r²SCAN on 31 insulators without moments, mostly simple and all bonded in three dimensions, the mean coefficient near 300 K was typically 9% from the measured one, and nine in ten were within 20%, while the seven whose axes were compared, all uniaxial, were typically 1 × 10⁻⁶/K off along an axis and 4 at worst, which a crystal that expands more may exceed."}, "notes": ["The phonons are frozen waves at 4 special wavevectors, in supercells of up to 40 atoms, with the crystal pulled and pushed by up to 0.8%.", "The modes and the stiffness are kept as at 0 K, so above 300 K a real crystal's coefficient usually rises further than these do.", "The full quasi-harmonic approximation, which lets the crystal soften as it swells and here, as a simplification, takes each frequency as a straight line in the strain, tends to overshoot in insulators.", "The listed modes are at the volume of 0 K, and their Grüneisen parameters are for pressure from all sides. A single mode's is less sure than a group's, above all at a low frequency.", "Left out are defects, melting and other changes of phase, and any anharmonicity beyond the modes' shift with strain.", "A mean coefficient is over the directions, and at one temperature unless a range is named. The bulk moduli are Reuss's bound. Those at 0 and 300 K are the static lattice's at those temperatures' volumes, so they have only the softening that comes from swelling. The modes are grouped by frequency, and their Grüneisen parameters are weighted by heat capacity. Those, the thermal pressures and any compliances are at the volume of 0 K with zero-point motion, and the mean coefficient is the thermal pressure over three times the modulus there.", "Wavevectors q are in the reciprocal axes of the conventional cell.", "The values leave out spin–orbit coupling.", "The remaining notes are on the crystal's structure and ground state.", "The gap in r²SCAN is typically 20 to 30% too narrow, by our tests.", "With spin–orbit coupling a gap in r²SCAN is usually too narrow, so it needn't be nearer the real one than the gap without."], "values": {"mean_linear_expansion_at_300_K_1e-6_per_K": 7.9, "expansion_by_axis_at_300_K_1e-6_per_K": {"a": 2.3, "b": 9.3, "c": 12.0}, "thermal_pressure_by_axis_at_300_K_MPa_per_K": {"a": 2.8, "b": 4.2, "c": 4.6}, "compliances_at_0_K_per_TPa": {"S11": 4.34, "S22": 3.91, "S33": 4.53, "S12": -0.78, "S13": -1.46, "S23": -1.08}, "mean_linear_expansion_by_temperature_1e-6_per_K": {"100 K": 4.3, "200 K": 6.7, "300 K": 7.9, "400 K": 8.4, "500 K": 8.8, "700 K": 9.1, "1000 K": 9.2, "1300 K": 9.3}, "mean_linear_expansion_from_300_to_1000_K_1e-6_per_K": 8.9, "fully_quasi_harmonic_expansion_at_300_K_1e-6_per_K": 8.2, "mean_gruneisen_parameter_at_300_K": 1.55, "mean_frequency_by_third_of_the_modes_cm-1": {"lowest": 115, "middle": 245, "highest": 529}, "gruneisen_parameter_by_third_of_the_modes": {"lowest": 1.9, "middle": 1.3, "highest": 1.4}, "part_of_mean_expansion_by_third_of_the_modes_1e-6_per_K": {"lowest": 3.8, "middle": 2.3, "highest": 1.7}, "thermal_pressure_at_300_K_MPa_per_K": 3.9, "zero_point_swelling_percent_of_volume": 0.57, "volume_at_300_K_Å3_per_atom": 13.79, "density_at_300_K_g_per_cm3": 7.56, "static_bulk_modulus_GPa": 167, "bulk_modulus_at_0_K_GPa": 163, "bulk_modulus_at_300_K_GPa": 161, "heat_capacity_at_constant_pressure_at_300_K_J_per_K_mol_atoms": 20.7, "specific_heat_at_300_K_J_per_g_K": 0.33, "calculated_wavevectors": [{"at": "q = (0, 1/2, 0)", "percent_of_zone": 25.0, "modes_as_cm-1_and_gruneisen_parameter": [[61, 1.2], [61, 1.2], [62, 0.8], [62, 0.8], [98, 2.2], [98, 2.2], [104, 2.6], [104, 2.6], [112, 1.7], [112, 1.7], [115, 2.9], [115, 2.9], [117, 3.0], [117, 3.0], [136, 2.4], [136, 2.4], [156, 1.9], [156, 1.9], [159, 2.6], [159, 2.6], [160, 2.1], [160, 2.1], [168, 0.9], [168, 0.9], [214, 0.81], [214, 0.81], [217, 1.89], [217, 1.89], [233, 1.67], [233, 1.67], [245, 0.63], [245, 0.63], [247, 0.73], [247, 0.73], [275, 1.94], [275, 1.94], [285, 2.04], [285, 2.04], [306, 1.55], [306, 1.55], [376, 0.52], [376, 0.52], [397, 0.87], [397, 0.87], [422, 0.78], [422, 0.78], [428, 0.93], [428, 0.93], [512, 1.82], [512, 1.82], [526, 1.84], [526, 1.84], [551, 2.06], [551, 2.06], [582, 1.93], [582, 1.93], [722, 1.31], [722, 1.31], [795, 1.15], [795, 1.15]]}, {"at": "q = (1/2, 1/2, 0)", "percent_of_zone": 25.0, "modes_as_cm-1_and_gruneisen_parameter": [[80, 1.1], [80, 1.1], [80, 1.1], [80, 1.1], [91, 2.1], [91, 2.1], [91, 2.1], [91, 2.1], [107, 2.2], [107, 2.2], [107, 2.2], [107, 2.2], [147, 2.6], [147, 2.6], [147, 2.6], [147, 2.6], [170, 2.25], [170, 2.25], [170, 2.25], [170, 2.25], [181, 1.36], [181, 1.36], [181, 1.36], [181, 1.36], [214, 0.82], [214, 0.82], [214, 0.82], [214, 0.82], [226, 0.84], [226, 0.84], [226, 0.84], [226, 0.84], [269, 2.01], [269, 2.01], [269, 2.01], [269, 2.01], [342, 0.71], [342, 0.71], [342, 0.71], [342, 0.71], [364, 1.07], [364, 1.07], [364, 1.07], [364, 1.07], [423, 0.79], [423, 0.79], [423, 0.79], [423, 0.79], [550, 1.97], [550, 1.97], [550, 1.97], [550, 1.97], [555, 1.91], [555, 1.91], [555, 1.91], [555, 1.91], [761, 1.21], [761, 1.21], [761, 1.21], [761, 1.21]]}, {"at": "q = (0, 1/2, 1/2)", "percent_of_zone": 25.0, "modes_as_cm-1_and_gruneisen_parameter": [[76, 0.1], [76, 0.1], [84, 1.3], [84, 1.3], [85, 1.5], [85, 1.5], [97, 2.5], [97, 2.5], [102, 2.7], [102, 2.7], [108, 2.3], [108, 2.3], [130, 3.0], [130, 3.0], [151, 2.4], [151, 2.4], [160, 2.0], [160, 2.0], [166, 2.1], [166, 2.1], [181, 1.37], [181, 1.37], [183, 1.2], [183, 1.2], [191, 0.92], [191, 0.92], [198, 1.28], [198, 1.28], [228, 0.94], [228, 0.94], [242, 0.62], [242, 0.62], [267, 2.2], [267, 2.2], [273, 1.81], [273, 1.81], [330, 0.45], [330, 0.45], [335, 0.42], [335, 0.42], [356, 1.2], [356, 1.2], [368, 1.13], [368, 1.13], [438, 0.91], [438, 0.91], [440, 0.92], [440, 0.92], [546, 1.95], [546, 1.95], [549, 1.93], [549, 1.93], [551, 1.97], [551, 1.97], [554, 1.92], [554, 1.92], [761, 1.21], [761, 1.21], [762, 1.21], [762, 1.21]]}, {"at": "q = (1/2, 1/2, 1/2)", "percent_of_zone": 25.0, "modes_as_cm-1_and_gruneisen_parameter": [[88, 1.2], [88, 1.2], [88, 1.2], [88, 1.2], [95, 1.5], [95, 1.5], [95, 1.5], [95, 1.5], [105, 1.8], [105, 1.8], [105, 1.8], [105, 1.8], [114, 1.7], [114, 1.7], [114, 1.7], [114, 1.7], [167, 2.2], [167, 2.2], [167, 2.2], [167, 2.2], [180, 1.9], [180, 1.9], [180, 1.9], [180, 1.9], [214, 1.46], [214, 1.46], [214, 1.46], [214, 1.46], [270, 1.19], [270, 1.19], [270, 1.19], [270, 1.19], [291, 0.43], [291, 0.43], [291, 0.43], [291, 0.43], [321, 1.35], [321, 1.35], [321, 1.35], [321, 1.35], [344, 1.11], [344, 1.11], [344, 1.11], [344, 1.11], [438, 0.86], [438, 0.86], [438, 0.86], [438, 0.86], [505, 2.03], [505, 2.03], [505, 2.03], [505, 2.03], [562, 1.96], [562, 1.96], [562, 1.96], [562, 1.96], [762, 1.22], [762, 1.22], [762, 1.22], [762, 1.22]]}]}, "measured": ["Measured: density 7.6 g/cm³ (orthorhombic perovskite).", "Measured: heat capacity 103.9 J/(mol K), or 20.79 J/(K·mol of atoms) (300 K).", "Measured: heat capacity 20.79 J/(K·mol of atoms) (300 K).", "Measured: heat capacity 103.9 J/(mol K) (300 K).", "Measured: linear thermal expansion coefficient 11.3 10⁻⁶/K (orthorhombic perovskite, ceramic, 300 to 1100 K, average linear, high-temperature X-ray diffraction).", "Measured: linear thermal expansion coefficient 11.3 10⁻⁶/K (perovskite, polycrystal, 300 to 1200 K).", "Measured: linear thermal expansion coefficient 11.3 10⁻⁶/K (mean coefficient, undoped, dilatometry and HT-XRD)."], "structure": {"cell": {"a": 5.798, "b": 8.164, "c": 5.768}, "sites": [["Sr", "4c", 0.0264, 0.25, 0.4943], ["Hf", "4a", 0, 0, 0], ["O", "4c", 0.4849, 0.25, 0.5694], ["O", "8d", 0.2176, 0.5365, 0.7175]], "relaxed_in": "r²SCAN", "starting_structure": "a calculated one from the Materials Project"}, "ground_state": {"method": "r²SCAN", "program": "dft", "energy_above_hull_meV_per_atom": 0, "magnetic_order": "none"}, "notes_on_the_results": {"notes": ["As a check, a set that samples the zone more coarsely (one special wavevector, in a supercell of 40 atoms) gives a mean coefficient of 7.8 × 10⁻⁶/K and a mean Grüneisen parameter of 1.55. Along an axis the two sets' coefficients differ by up to 0.7 × 10⁻⁶/K. Both sets were chosen by the learned potentials PET-OMAD and PET-MAD, which give 9.3 and 6.8 × 10⁻⁶/K for the mean coefficient, on structures that the potentials relaxed and DFT didn't.", "In the coarser set of wavevectors, the Grüneisen parameters of the groups of modes differ by up to 0.03, and their mean frequencies by up to 1%.", "No mode at these wavevectors has a negative Grüneisen parameter.", "In DFT the crystal has no imaginary mode at the wavevectors that were calculated for these numbers, near the volume that zero-point motion gives it. It is stable throughout the zone in the learned potentials PET-OMAD, PET-MAD and PET-OMat, on structures that the potentials relaxed and DFT didn't.", "A separate calculation of its harmonic spectrum, by frozen waves, found no imaginary mode at its own wavevectors."]}, "run_times": {"this_property": ["The learned potential PET-OMAD, relaxation, and quasi-harmonic phonons in supercells (20-atom unit cell): 4.9 min on 4 vCPUs (AMD EPYC).", "The learned potential PET-MAD, relaxation, and quasi-harmonic phonons in supercells (20-atom unit cell): 6.9 min on 4 vCPUs (AMD EPYC).", "The learned potential PET-OMat, relaxation, and quasi-harmonic phonons in supercells (20-atom unit cell): 4.8 min on 4 vCPUs (AMD EPYC).", "r²SCAN single point, 30 runs (20 atoms, 90 k-points): 19 to 30 s each on 4 vCPUs (AMD EPYC), summing to 12 min.", "r²SCAN single point, 246 runs (40 atoms): from 10 s (16 k-points) to 52 s (3×3×3 k-mesh) on 16 vCPUs (AMD EPYC), summing to 90 min.", "Together these used 26 vCPU-hours."]}}